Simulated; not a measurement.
{"material": "Fm-3m Ac(110) on P6/mmm LaCu₂(10-11)", "family": "joints between two conductors", "design": {"substrate": "LaCu2", "film": "Ac", "fit": 1}, "method": "One abrupt interface between two stoichiometric slabs in vacuum, at 0 K, with the film strained to the substrate. Indices are on the axes of each space group's standard setting. Each crystal was relaxed beforehand in r²SCAN+rVV10 in VASP. The learned potential PET-MAD ranked its faces and endings, and with D3 chose the arrangement, and but for magnetic metals and some other magnets set the film's thinning and inner displacements and each slab's far face, which DFT holds as they are. r²SCAN+rVV10 in our DFT code (PAW, 480 eV, dipole correction) relaxed up to 6 Å on each side of the interface, and the same atoms of each slab alone, for up to three pairs of endings. The values are those of the pair with the highest work of separation less the cost of its two cuts, which is the potential's less what the bare slabs gain in DFT.", "check_against_measurements": {"summary": "The works were compared with published values for 30 pairs. The 6 pairs of solid elements, whose values rest on estimated surface energies, were 0.27 J/m² off (root mean square), but the 24 of a metal on a carbide, nitride or boride, mostly measured as liquid drops and then raised by 28% (the median by which the solid metals' calculated surface energies exceed their liquids' measured surface tensions), were 1.3 J/m² too high on average, and their differences hardly beat predicting none (1.15 against 1.26 J/m²). The work functions of 41 faces, nearly all of elements, were 0.31 eV off, and 0.11 eV too low on average. Works between other compounds, and the distance, are unchecked. About a fifth of the library was added after this comparison: most of its magnets, ordered alloys and semimetals, every crystal of over 24 atoms, and those with Pr, Nd or a noble gas.", "properties": {"work of separation": {"bar": "missed, with an error in a change of 1.18 J/m², against a bar of 0.45 and 1.44 for predicting no change", "least_change_taken_as_resolved": "1.45 J/m²"}, "contact potential": {"bar": "missed, with an error in a change of 0.41 eV, against a bar of 0.30 and 0.82 for predicting no change", "least_change_taken_as_resolved": "0.45 eV"}}}, "warnings": ["Nothing tests how far the two crystals would react in time, or whether this interface could be grown. Other faces, endings or oxygen contents can give very different values."], "substrate": {"formula": "LaCu2", "space_group": "P6/mmm", "lattice_lengths_A": [4.283, 4.283, 3.848], "face": "(10-11)", "cells_in_the_ending": 1, "outer_planes_before_relaxing": "Cu, La at 0.4 Å, Cu at 0.9 Å, Cu at 2.7 Å", "on_the_relaxed_bare_face": "each element's outermost atom lies at a depth of 0.0 Å for Cu and 0.2 Å for La", "bare_work_function_eV": 3.19}, "film": {"formula": "Ac", "space_group": "Fm-3m", "lattice_lengths_A": [5.657, 5.657, 5.657], "face": "(110)", "cells_in_the_ending": 1, "outer_planes_before_relaxing": "Ac, Ac at 2.0 Å", "note": "The lattice lengths are the unstrained crystal's, and the bare levels the strained film's.", "bare_work_function_eV": 2.83}, "fit": "3 cells of Ac(110) on 3 of LaCu₂(10-11), with [001] along [11-2-3], in 68.7 Å² and 63 atoms; the film is strained by +4.9% and −3.6% in the plane and −0.7% along its normal", "values": {"work_of_separation_J_per_m2": 1.61, "shortest_distance_across_A": 2.93, "contact_potential_eV": -0.36}, "standard_errors": {}, "definitions": {"work_of_separation_J_per_m2": "The energy to part the interface into two relaxed slabs, with the film still strained.", "shortest_distance_across_A": "The shortest distance between an atom of the substrate and one of the film.", "contact_potential_eV": "The film's work function less the substrate's, on the bare faces that join."}, "search": ["the learned potential PET-MAD, with D3's dispersion, relaxed 32 placings, and has a work of separation of 1.93 J/m² for this one", "LaCu₂ ends, before relaxing and in one cell of its face, in Cu, La at 0.4 Å, Cu at 0.9 Å, Cu at 2.7 Å"], "other_endings": [], "bonding": "shortest distance across 2.93 Å (Ac–Cu, the film's atom first); contacts within 1.17 times their covalent radii and 0.7 Å of both atoms' shortest: Ac–Cu 14.6 per nm² at 2.93–3.55 Å, Ac–La 5.8 per nm² at 3.36–4.44 Å", "structure": {"cell_A": [[-2.142, 5.345, 0.0], [-10.708, -5.345, 0.0], [0.0, 0.0, 35.84]], "symbols": "Cu La Cu Cu La Cu Cu La Cu Cu La Cu Cu La Cu Cu La Cu Cu La Cu Cu La Cu Cu La Cu Cu La Cu Cu La Cu Cu La Cu Cu La Cu Cu La Cu Cu La Cu Ac Ac Ac Ac Ac Ac Ac Ac Ac Ac Ac Ac Ac Ac Ac Ac Ac Ac", "substrate_atoms": 45, "positions_from_the_learned_potential_A": [[-6.43, 2.3, 6.85], [-4.29, 0.13, 6.98], [-4.29, 3.25, 7.47], [-2.14, -0.14, 9.06], [-6.43, 2.94, 9.69], [-4.28, 0.73, 9.99], [-4.28, 2.44, 11.81], [-6.42, 0.2, 12.26], [-4.28, -2.05, 12.7], [-4.27, -0.2, 14.43], [-4.3, 2.91, 14.96], [-6.42, 0.68, 15.34], [-6.45, 2.43, 17.2], [-8.54, 0.06, 17.43], [-4.27, 3.2, 18.21], [-2.15, 2.3, 6.85], [-10.71, -5.21, 6.98], [-10.72, -2.09, 7.47], [-10.71, -0.14, 9.06], [-2.14, 2.94, 9.69], [-10.71, -4.62, 9.99], [-10.71, -2.91, 11.81], [-2.14, 0.2, 12.26], [-2.14, 3.3, 12.7], [-2.18, 5.14, 14.35], [-10.77, -2.5, 14.87], [-2.15, 0.67, 15.43], [-2.13, 2.22, 17.41], [-4.38, 0.23, 17.47], [-10.68, -2.3, 18.14], [-8.57, -3.04, 6.85], [-8.57, 0.13, 6.98], [-6.43, -2.09, 7.47], [-6.42, -0.14, 9.06], [-8.57, -2.41, 9.69], [-8.57, 0.73, 9.99], [-6.42, -2.91, 11.81], [-10.71, 0.2, 12.26], [-8.57, -2.05, 12.7], [-8.53, -0.29, 14.45], [-6.36, -2.48, 14.85], [-10.67, 0.66, 15.19], [-8.62, -2.95, 16.9], [-12.63, -0.1, 17.2], [-6.55, -2.06, 17.82], [-3.27, 2.5, 28.99], [-0.42, 0.7, 27.16], [-3.28, 2.48, 25.23], [-0.61, 0.62, 23.41], [-4.1, 2.04, 21.42], [-1.54, 0.29, 19.89], [-6.84, 0.71, 28.99], [-3.99, -1.08, 27.16], [-6.85, 0.7, 25.23], [-4.16, -1.12, 23.51], [-7.62, 0.05, 21.32], [-4.85, -1.96, 20.1], [-10.41, -1.07, 28.99], [-7.56, -2.86, 27.16], [-10.42, -1.08, 25.23], [-7.71, -3.0, 23.42], [-11.29, -1.53, 21.22], [-8.49, -3.46, 19.85]], "relaxed_positions_A": [[-6.43, 2.3, 6.85], [-4.29, 0.13, 6.98], [-4.29, 3.25, 7.47], [-2.14, -0.14, 9.06], [-6.43, 2.94, 9.69], [-4.28, 0.73, 9.99], [-4.28, 2.44, 11.81], [-6.42, 0.2, 12.26], [-4.28, -2.05, 12.7], [-4.25, -0.25, 14.47], [-4.24, 2.87, 14.95], [-6.39, 0.64, 15.38], [-6.34, 2.45, 17.16], [-8.48, 0.05, 17.56], [-4.14, 3.21, 18.28], [-2.15, 2.3, 6.85], [-10.71, -5.21, 6.98], [-10.72, -2.09, 7.47], [-10.71, -0.14, 9.06], [-2.14, 2.94, 9.69], [-10.71, -4.62, 9.99], [-10.71, -2.91, 11.81], [-2.14, 0.2, 12.26], [-2.14, 3.3, 12.7], [-2.11, 5.07, 14.41], [-10.66, -2.56, 14.9], [-2.1, 0.6, 15.38], [-2.04, 2.13, 17.34], [-4.3, 0.22, 17.5], [-10.64, -2.44, 18.28], [-8.57, -3.04, 6.85], [-8.57, 0.13, 6.98], [-6.43, -2.09, 7.47], [-6.42, -0.14, 9.06], [-8.57, -2.41, 9.69], [-8.57, 0.73, 9.99], [-6.42, -2.91, 11.81], [-10.71, 0.2, 12.26], [-8.57, -2.05, 12.7], [-8.5, -0.31, 14.48], [-6.36, -2.5, 14.89], [-10.63, 0.59, 15.27], [-8.54, -3.04, 17.05], [-12.6, -0.18, 17.32], [-6.42, -2.08, 17.86], [-4.04, 2.05, 29.71], [-1.2, 0.26, 27.89], [-4.05, 2.04, 25.95], [-1.2, 0.26, 23.92], [-4.06, 2.05, 22.13], [-1.52, 0.47, 20.1], [-7.61, 0.27, 29.71], [-4.77, -1.52, 27.89], [-7.62, 0.26, 25.95], [-4.77, -1.55, 23.96], [-7.61, 0.14, 21.92], [-4.58, -1.94, 20.13], [-11.18, -1.51, 29.71], [-8.33, -3.3, 27.89], [-11.19, -1.52, 25.95], [-8.34, -3.3, 23.9], [-11.26, -1.44, 21.63], [-8.33, -3.23, 20.07]], "largest_force_eV_per_A": 0.078}, "run_times": ["structure search with the learned potential PET-MAD and D3 (63 atoms): 94 s on 16 vCPUs (AMD EPYC).", "r²SCAN+rVV10 relaxation of a slab in our DFT code, 2 runs (18 to 63 atoms): 84 to 1,613 s each on 16 vCPUs (AMD EPYC).", "r²SCAN+rVV10 single point of a slab in our DFT code, 2 runs (18 to 63 atoms): 101 to 1,396 s each on 16 vCPUs (AMD EPYC, Intel Xeon).", "r²SCAN+rVV10 relaxation of a slab in our DFT code (45 atoms): 88 s on 16 vCPUs (AMD EPYC).", "r²SCAN+rVV10 single point of a slab in our DFT code (45 atoms): 119 s on 16 vCPUs (Intel Xeon)."]}